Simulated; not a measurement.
{"formula": "NiPdGa", "space_group": "Cm", "property": "plasma frequency and Fermi velocity", "method": {"name": "r²SCAN", "program": "The DFT code and BoltzTraP2 26.3.1", "known_error": "In our tests on 28 metals, its plasma frequencies missed the measured ones by 13% in the median and were mostly too high, most of all in the magnets Fe and FeSn, at 1.7 and 2.6 times the measured."}, "notes": ["BoltzTraP2 interpolated the bands from 814 irreducible k-points. The sums over the Fermi surface are at 300 K, without spin–orbit coupling. The plasma frequency is Drude's, unscreened. All electrons are taken to have one mean free path λ, which isn't calculated. Correlations that make electrons heavier are left out."], "structure": {"cell": {"a": 8.023, "b": 3.8, "c": 5.285, "beta": 102.69}, "sites": [["Ni", "2a", 0, 0, 0], ["Ni", "2a", 0.3178, 0, 0.1577], ["Pd", "2a", 0.3459, 0, 0.6791], ["Pd", "2a", 0.6432, 0, 0.3562], ["Ga", "2a", 0.6775, 0, 0.8825], ["Ga", "2a", 0.9694, 0, 0.4568]], "relaxed_in": "r²SCAN", "starting_structure": "a calculated one from the Alexandria database"}, "values": {"plasma_frequency_eV": 4.97, "rms_fermi_velocity_1e5_m_per_s": 5.81, "resistivity_times_mean_free_path_1e-16_ohm_m2": 12.0, "lowest_plasma_frequency_eV": 3.34, "highest_plasma_frequency_eV": 6.35, "resistivity_times_mean_free_path_along_best_axis_1e-16_ohm_m2": 7.59, "resistivity_times_mean_free_path_along_worst_axis_1e-16_ohm_m2": 24.5}, "ground_state": {"method": "r²SCAN", "program": "dft", "energy_above_hull_meV_per_atom": 63, "magnetic_order": "none"}, "notes_on_the_results": {"notes": ["The plasma frequency is 6.35 eV at 10° from a, 4.76 along b and 3.34 at 10° from the normal to the ab plane, with a root mean square of 4.97. On their own k-mesh, these sums have 0.37 states per eV and atom at the Fermi level.", "The resistivity times λ is 7.59 × 10⁻¹⁶ Ω m² at 9° from a, 13.0 along b and 24.5 at 9° from the normal to the ab plane, with a harmonic mean of 12.0.", "The remaining notes are on the crystal's structure and ground state.", "Another structure of this formula, one from OQMD in space group Pnma, lies 20 meV per atom below the crystal."]}, "run_times": {"this_property": ["r²SCAN single point with band energies (6 atoms, 576 k-points, bands at 262 k-points): 41 s on 4 vCPUs (Intel Xeon).", "r²SCAN single point with band energies, 2 runs (6 atoms, 576 k-points): 15 s (bands at 320 k-points) and 19 s (bands at 814 k-points) on 16 vCPUs (Intel Xeon).", "BoltzTraP2, band interpolation and Boltzmann transport, 2 runs (6 atoms, 5 bands): 7 s (262 irreducible k-points) and 8 s (814 irreducible k-points) on 4 vCPUs (AMD EPYC).", "Together these used 13 vCPU-minutes."]}}